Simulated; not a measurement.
{"formula": "CaLa2Mg9", "space_group": "R-3m", "property": "orbital make-up of the electronic states", "method": {"name": "r²SCAN, with Löwdin's projections of the states", "program": "our DFT code", "known_error": "In our tests on 61 crystals, our DFT code and VASP agreed within 0.05 eV on a centre and 1 point on a share nine times in ten, but another choice of orbitals often changes a share by 10 to 60% of itself, and typically moves a centre by 0.1 eV, or by 0.3 for an early metal's d and 0.7 for a metal's p."}, "notes": ["Our DFT code projects the states on free atoms' orbitals, made orthogonal by Löwdin's method, and our own script averages over energy, so counts and shares are approximate.", "A shell's centre is the mean energy of the middle 80% of its filled states, over all its element's atoms, and its marks are the means around their 10% and 90% points. Its count includes its share of the bonds, so a formally empty shell has one too.", "Energies are from the Fermi level, and states are counted down to −12 eV, or −17 for La 5d. A shell may have gaps between its marks, so its centre is a mean and needn't be a level. Weight in a distant band can pull a mark far out, and the centre too.", "Densities of states are of both spins, and are converged to about 5%, except beside narrow peaks and in dips. Those at the Fermi level are averaged over about 0.1 eV, so beside a steep edge they take in its tail.", "The empty d shell of Ca is projected on for the shares, and not for the counts.", "The d shells of Ca and La are wide enough to take in part of the neighbours' states, so their weight in the filled states and at the Fermi level can be too high.", "The f shell of La is empty in the free atom, so its count is mixed in from other states, and its weight in the filled states and at the Fermi level depends much on the projection."], "caution": "Some of these results are doubtful; see the notes after them.", "structure": {"cell": {"a": 6.158, "c": 30.2}, "sites": [["Ca", "3a", 0, 0, 0], ["La", "6c", 0, 0, 0.147], ["Mg", "3b", 0, 0, 0.5], ["Mg", "6c", 0, 0, 0.3343], ["Mg", "18h", 0.1658, 0.8342, 0.2504]], "relaxed_in": "r²SCAN", "starting_structure": "a calculated one from the Alexandria database"}, "values": {"filled_shells": {"La 5d": {"electrons_per_atom": 2.9, "centre_eV": -1.1, "lower_mark_eV": -3.0, "upper_mark_eV": -0.2}, "La 4f": {"electrons_per_atom": 0.1, "centre_eV": -0.63, "lower_mark_eV": -2.1, "upper_mark_eV": -0.1}}, "states_at_the_fermi_level_per_eV_per_atom": 0.74, "mean_states_per_eV_per_atom_in_ranges_from_the_fermi_level": {"−1.5 to 0 eV": 0.61, "−0.3 to 0 eV": 0.8, "0 to 0.3 eV": 0.77, "0 to 1.5 eV": 0.69}, "shares_at_the_fermi_level_percent": {"La 5d": 41, "Ca 3d": 9, "La 4f": 3, "the rest": 47}, "states_at_the_fermi_level_per_eV_per_atom_of_its_element": {"Ca 3d": 0.83, "La 5d": 1.82, "La 4f": 0.14}}, "ground_state": {"method": "r²SCAN", "program": "our DFT code", "energy_above_hull_meV_per_atom": 54, "magnetic_order": "none"}, "notes_on_the_results": {"notes": ["Within 1.5 eV of the Fermi level the density of states, per eV and atom and averaged over about 0.1 eV, is highest (1.18) at the upper end of that range. Within 1.5 eV of the Fermi level it is lowest (0.30) at −1.40 eV.", "The rest of the states lies in shells that aren't named, such as most elements' outer s, or in no orbital, as between the atoms. At the Fermi level it is so large that the named shells are a poor description. Most metals' empty p shells aren't projected on, so their neighbours' counts and shares take in part of that weight."]}, "run_times": {"this_property": ["Our DFT code, r²SCAN single point with density of states, 2 runs (12 atoms, 7×7×7 k-mesh, 13×13×13 k-mesh for the density of states): 32 to 46 s each on 16 vCPUs (AMD EPYC).", "Of these, the runs added for the analysis of the shells (methods run: r²SCAN) used 12 vCPU-minutes.", "Of these, the runs added for the analysis of the Fermi level (methods run: r²SCAN) used 8.5 vCPU-minutes.", "A calculation may also rest on runs that weren't added for it."]}}